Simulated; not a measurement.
{"formula": "Cu2HgSiSe4", "space_group": "I-42m", "property": "Pockels effect", "method": {"name": "r²SCAN perturbation theory for χ⁽²⁾, the Raman tensors, the Born charges and the vibrations at Γ, in a clamped cell at 0 K and at low optical frequency", "program": "The DFT code, with our own scripts for combining those by Veithen, Gonze and Ghosez's formula", "known_error": "The error of these figures isn't known, since our tests against measurement counted no such run."}, "notes": ["The values leave out spin–orbit coupling.", "The remaining notes are on the crystal's structure and ground state.", "The ground state's two gaps alone don't show whether spin–orbit coupling has inverted the bands.", "r²SCAN puts Cu's and Ag's filled d levels too high, so such a compound's gap is typically 0.6 to 1.1 eV too narrow, and can close."], "caution": "Some of these results are doubtful; see the notes after them.", "structure": {"cell": {"a": 5.754, "c": 10.881}, "sites": [["Cu", "4d", 0, 0.5, 0.25], ["Hg", "2a", 0, 0, 0], ["Si", "2b", 0, 0, 0.5], ["Se", "8i", 0.2211, 0.2211, 0.3674]], "relaxed_in": "r²SCAN", "starting_structure": "a calculated one from the Alexandria database"}, "values": {"largest_r_pm_per_V": null, "largest_n3r_pm_per_V": null, "largest_n3r_over_the_permittivity_along_the_field_pm_per_V": null}, "ground_state": {"method": "r²SCAN", "program": "dft", "energy_above_hull_meV_per_atom": 0, "magnetic_order": "none"}, "notes_on_the_results": {"notes": ["This run failed a check, so its figures are only in these notes, as calculated, and aren't given as values. In r²SCAN the gap is only 0.23 eV, which is too small for us to rely on a response of third order. In r²SCAN the least direct gap is only 0.23 eV, which is too small for us to rely on a response of third order. The program's own bound on the numerical error of its third-order response, in r²SCAN, stayed over a quarter of the largest entry on the meshes that were tried. In r²SCAN the least direct gap is only 0.23 eV, which is too small for us to rely on the response to a field. The response to a field didn't converge with the k-points. The DFT code puts the error of ε∞ at 5.9.", "The electrons' response keeps r²SCAN's own gap, which is about 0.2 eV on its k-mesh, though a mesh can miss the band edges. The cell is clamped, as above its acoustic resonances, so the part that a piezoelectric strain adds is left out.", "r in pm/V, with its electrons' and its ions' parts in brackets, and x, y and z along a, b and c: r₄₁ = +8.20 (+6.26, +1.94), r₆₃ = +7.27 (+5.49, +1.78), and symmetry gives the rest.", "The largest coefficient for any polarisation of the light and direction of the field is 9.15 pm/V, for light polarised at θ = 52° from z and φ = 45° from x, and a field at θ = 60° from z and φ = 45° from x. The clamped permittivity along that field is 17.3.", "Of that coefficient, taken as positive, the electrons give +6.97 pm/V and the ions +2.18. The ions' largest parts come from the vibrations at 129 cm⁻¹ (+0.69 pm/V, with its kinetic energy 44% on Se, 34% on Cu and 20% on Hg), 50 cm⁻¹ (+0.68 pm/V, with 62% on Hg and 23% on Se) and 192 cm⁻¹ (+0.56 pm/V, with 64% on Se and 34% on Cu).", "The electrons' refractive index n at low frequency is 3.456 for light polarised across c and 3.236 along it. A field E changes the refractive index n by −n³rE/2.", "The product n³r reaches 352 pm/V, for about the same light and field as r.", "The ratio of n³r to the clamped permittivity along the field reaches 21.5 pm/V, for light polarised at θ = 66° from z and φ = 45° from x, and a field at θ = 33° from z and φ = 45° from x. There n is 3.415, the clamped permittivity is 15.6, and r is 8.43 pm/V, of which the electrons give +6.39 pm/V and the ions +2.03. The ions' largest parts come from the vibrations at 50 cm⁻¹ (+1.53 pm/V, with its kinetic energy 62% on Hg and 23% on Se) and 129 cm⁻¹ (+0.34 pm/V, with 44% on Se, 34% on Cu and 20% on Hg).", "The k-points, the basis and the real-space grids leave an error of up to about 1360% of the largest entry of χ⁽²⁾ or of the Raman tensors. That is the program's own bound, whose part from the k-points was 2 to 25 times the true error in our tests. Where copper's 3d shell is filled, it lies too high in r²SCAN, which tends to make the gap far too narrow, so the electrons' response may be several times too large."]}, "run_times": {"this_property": ["r²SCAN DFPT Raman tensors and χ⁽²⁾ with their ground state, 2 runs (8 atoms): 22 min (4×4×4 k-mesh, 8×8×8 k-mesh for the field's response in a reduced basis) and 2.2 h (6×6×6 k-mesh, 1,200-point k-mesh for the field's response in a reduced basis) on 16 vCPUs (AMD EPYC).", "r²SCAN DFPT Γ-point phonons, permittivity and Born charges with their ground state (8 atoms, 200 k-points, 800-point k-mesh for the field's response in a reduced basis): 15 min on 16 vCPUs (AMD EPYC).", "r²SCAN DFPT permittivity and Born charges with their ground state (8 atoms, 864 k-points, 1,728-point k-mesh for the field's response in a reduced basis): 14 min on 16 vCPUs (AMD EPYC).", "Together these used 48 vCPU-hours."]}}